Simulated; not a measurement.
{"title": "A matched pair for the selective deposition of Ru: Ru(EtCp)(NC₄H₄), with SiMe₃(NMe₂) as the inhibitor, on Ru(0001) and on SiOCH", "precursor": "Ru(EtCp)(NC₄H₄) [(ethylcyclopentadienyl)(pyrrolyl)ruthenium]", "inhibitor": "SiMe₃(NMe₂) [(dimethylamino)trimethylsilane]", "co-reactant": "H₂ [hydrogen]", "series": ["Selective deposition: each precursor, after SiMe₃(NMe₂) [(dimethylamino)trimethylsilane], on two surfaces. The first is bare Ru(0001), and the second is methylated amorphous SiO₂ (a model of SiOCH), with 2.8 Si–CH₃ and 1.4 OH per nm²", "Selective deposition: Ru(EtCp)(NC₄H₄) [(ethylcyclopentadienyl)(pyrrolyl)ruthenium], after each inhibitor, on two surfaces. The first is bare Ru(0001), and the second is methylated amorphous SiO₂ (a model of SiOCH), with 2.8 Si–CH₃ and 1.4 OH per nm²"], "method": "Plane-wave PAW DFT, on periodic slabs. Learned potentials quenched any glass and proposed the poses and paths, and r²SCAN+rVV10 refined the lowest, so it gives the structures, bond lengths and charges. The other functionals' energies are single points on those structures, with hybrids only where the slab has a gap. A lower pose or path may exist, and only a few sorts of first reaction were searched. On a layer those were up to three sorts at what is left of the surface, and one attack on the inhibitor.", "known_errors": "Such calculations failed our test of whether they predict a measured selectivity. A kinetic rule, which we fixed beforehand, turned their energies into a call of growth on one surface, on the other, or with no selectivity. It was right for 22 of 50 published cases (44%), where always saying “no selectivity” is right for 25. Of the 25 selective cases it got 6 and had 3 backwards, and it called 9 of the other 25 selective. Where all the functionals agreed it was right for 19 of 38. On 24 further cases it got 11, as does that same guess. This tests the slabs, the energies and that rule together, and says nothing of any one energy's accuracy. The simpler comparisons of rates that are given here weren't tested themselves, and neither they nor the methods' agreement should be read as a forecast of whether or where a film grows. Each surface is one small, ideal patch, which is taken to stay as it is. A rate is that of the most reactive site that was found, however scarce, so a face with few such sites can seem as reactive as one with many. Steps, grain boundaries, dirt, later reactions, the precursor's decomposition in the gas and the growth of nuclei are left out, so a ratio of first steps' rates isn't a film's selectivity. This method's transition states missed our check against measurements: r²SCAN+rVV10 put 18 of 19, mostly of small molecules on silicon and metals, lower against the gas than experiments do, and was off by 0.38 eV on average (76% of their mean size, or 3.7 decades in a rate at 250 °C), and rev-vdW-DF2 by 0.30 eV (59%). A second check judged r²SCAN+rVV10's mean errors by pass marks that we fixed beforehand. Its measurements are mostly of small molecules, and its desorptions mostly of weakly bound ones, near 200 K. The 55 free-energy barriers to desorption from metals were 22% off, mostly too high, which passes, but is no better than guessing one value for all (rev-vdW-DF2 was 30% off, mostly too low, and misses). Without Au and Ag r²SCAN+rVV10's error is 32%, which would miss. The 31 on bare oxides and graphite were 18% off, which passes (rev-vdW-DF2 was 29% off, and misses). The 20 prefactors of desorption were 1.5 decades off, mostly too high, which only just passes, but is no better than guessing one value for all. The 16 free-energy barriers to a first reaction on metals were 26% off, mostly too low, which misses (rev-vdW-DF2 was 26% off, mostly too low, and misses). The 14 free-energy barriers to a layer's decomposition on metals were 51% off, mostly too high, which misses, and is no better than guessing one value for all (rev-vdW-DF2 was 50% off, and misses). The worst was four times too high, in a perfect layer that left its fragments no free site, and 3 more layers gave no value. The 10 chances that a precursor reacts at a collision were 4.2 decades off, too high in 8, which misses, and is no better than guessing one value for all (rev-vdW-DF2 was 4.0 decades off, too high in 8, and misses). About half of those references are our estimates from the dose that saturates a face, whereas the calculation is for its best site. The 12 chances that H₂ or CH₄ reacts at a collision with a metal were 1.6 decades off, too high in 12, which passes (rev-vdW-DF2 was 1.0 decades off, too high in 10, and passes). The 43 full layers' densities were 27% off, which misses. On metals the outcome was right for 42 of 43 molecules that react on heating, and 18 of 27 that leave whole, which misses. Another 5 of its slowest cases hadn't ended. No rate was checked for a precursor of Mo, Ru or Hf, on a native oxide, or for any precursor on a layer. The SiOCH slab may not be in its lowest form. ", "definitions": "Energies are electronic ones, in eV, with no zero-point term. A binding energy, a top and a reaction energy count from the surface and the molecule apart, and are negative where they lie lower. A reaction's top is its highest saddle, or what stands in for one, and its products may lie higher still. Its barrier is that top above the whole molecule's bound state, as it's given. No barrier was searched between that state and the gas or a path's start, so the desorption barrier is taken as the binding's size. A reaction's values are those of the site where its path was followed, and its product may lie lower at another. A table of the fastest reaction's rates takes each method's own fastest at each temperature. But on a layer each reaction's way in from the gas was followed too, and gives the top where it's the harder step. A layer's loss counts from the intact layer, with any co-reactant apart. It's that of one of the better-held molecules, so a weaker one may go sooner, and the last ones later. A method that has no value for it is given r²SCAN+rVV10's in the fates. Those and the uptakes are a freshly dosed layer's, before any co-reactant. A star marks what is bound to the surface, and ·H a molecule or ligand that has taken up a hydrogen.", "rates": {"about": "Rates are by transition-state theory, from each named method's energies on r²SCAN+rVV10's structures, with a value for each temperature. The spread is the range of the methods' logarithms. rev-vdW-DF2 and optB88-vdW are close kin, so their agreement shows little. Gases are ideal, with their translation, rigid rotation, symmetry number and spin. Calculated vibrations are r²SCAN+rVV10's harmonic ones, of the whole molecule and of the surface's light atoms that it engages. A small imaginary one counts as real, and any under 50 cm⁻¹ is raised to that. Estimated vibrations come from a rule of ours, which turns a gas's rigid motions into soft vibrations and is fitted to calculated ones, so their prefactors are only typical ones. On 919 calculated states, most of them outside that fit, it misses the free energy's thermal part by 12% on average (about 13-fold in a rate at 280 °C), and by far more with bulky ligands, so it's shifted to match a like calculated state where there is one. For a bulky precursor that is bonded or reacting on an insulator's layer, that shift instead comes from fits of ours to how tightly its structure is held, made on about 4,000 calculated states. With each face left out in turn, they miss those states' thermal part by 5% on average (about threefold in a rate at 250 °C). They're less sure in the most crowded states, and at a top that is no saddle. On a conductor's layer the same fits are used, and are less sure, since they were made on insulators. They're corrected there by half of their mean miss on the clean face, for that precursor or else for others. Every site is taken to cover 0.2 nm², to match the calculated one, to ignore its neighbours and to trap each molecule that strikes it while it's empty. Desorption follows from that by detailed balance. “At once” marks a constant over kT/h, about 10¹³ s⁻¹, where this theory fails and no spread is given. A reaction's rate is how fast an unreacted site is converted for good, if that were its only reaction. A product can fall back until its by-product leaves, or until a further step uses it up, which is assumed to take a second. Only the time that a site spends unreacted is counted, so a rate can exceed that step's. A layer's group that leaves as a molecule counts as lost only once it's in the gas. An H atom that splits off an arriving molecule on a metal is assumed not to return. The rate includes the wait for a molecule, so it can't exceed the collisions, and methods that all reach that limit may still differ on the barrier. Tunnelling, other conformers and a weakly bound molecule's free gliding are left out, so the spread isn't the whole error. These are single steps on an ideal face, and not rates of growth.", "celsius": [150, 250, 350], "pressures_Pa": {"precursor": 10, "inhibitor": 100, "co-reactant": 100}}, "surfaces": {"Ru(0001)": {"is": "bare Ru(0001)", "work_function_eV": {"r²SCAN+rVV10": 5.15}}, "SiOCH": {"is": "methylated amorphous SiO₂ (a model of SiOCH), with 2.8 Si–CH₃ and 1.4 OH per nm²", "note": "This is one patch of 1.5 nm² of one glass, whose sites differ from each other and from other patches'. It has strained small rings, and hollows about 5 Å deep. Its methyls are all on top, where a real low-k film also has them inside, and often pores.", "slab's_band_edges_from_the_vacuum_eV": {"r²SCAN+rVV10": {"highest_filled": -7.73, "lowest_empty": -1.43}, "HSE06-D3(BJ)": {"highest_filled": -8.57, "lowest_empty": -1.24}}}}, "precursor_on_the_clean_surfaces": {"Ru(0001)": {"cell": "1.01 nm², 64 atoms before the gas, 3×3 k-points and 510 eV", "doubts": ["Some of these results are doubtful; see the notes after them."], "whole_molecule": {"held_by": "3 bonds between its Ru and the face's Ru, 1 bond between its N and the face's Ru and 4 bonds between its C and the face's Ru", "shortest_distances_Å": {"its Ru to the face's Ru": 2.59, "its N to the face's Ru": 2.06, "its C to the face's Ru": 2.23}, "its_most_stretched_bond": "Ru–C, by 99%", "bader_charge_of_the_bound_molecule_e": -0.42, "binding_energy_eV": {"r²SCAN+rVV10": -4.36, "rev-vdW-DF2": -3.93, "optB88-vdW": -3.88, "spread": "0.48 eV (11%)"}, "vibrations": "calculated", "desorption": {"log10_prefactor_per_second_at_250_C": 18.6, "log10_rate_constant_per_second": {"r²SCAN+rVV10": [-33.1, -23.2, -16.5], "rev-vdW-DF2": [-28.1, -19.1, -13.1], "optB88-vdW": [-27.4, -18.6, -12.6], "spread": [5.7, 4.6, 3.9]}}}, "fastest_reaction_by_r²SCAN+rVV10_at_250_C": {"equation": "Ru(EtCp)(NC₄H₄) → C₁₁H₁₂NRu* + H*, by C–H scission", "doubts": ["Some of these results are doubtful; see the notes after them."], "sort": "scission of one of its C–H bonds", "lengths_at_its_top_Å": {"C–H, parting": 1.48}, "bader_charge_of_the_gas's_atoms_at_its_end_e": -0.92, "reaction_energy_eV": {"r²SCAN+rVV10": -4.1, "rev-vdW-DF2": -3.65, "optB88-vdW": -3.49, "spread": "0.61 eV (15%)"}, "vibrations": "calculated and estimated", "log10_prefactor_per_second_at_250_C": 13.3, "notes_on_the_results": {"doubts": ["By r²SCAN+rVV10 at 250 °C its H could return within a second, so its rate holds only if that H is carried off.", "On its path the molecule comes near its periodic image, so the values include that contact."]}}, "other_reactions": [{"equation": "Ru(EtCp)(NC₄H₄) → Ru(EtCp)* + NC₄H₄*", "doubts": ["Some of these results are doubtful; see the notes after them."], "r²SCAN+rVV10": {"reaction_energy_eV": -3.98}, "notes_on_the_results": {"doubts": ["At 250 °C its product mostly falls back.", "One of its bonds parts where no saddle was located, so its saddle is that of another stage.", "On its path the molecule comes near its periodic image, so the values include that contact."]}}], "notes_on_the_results": {"doubts": ["The bound molecule comes within 2.4 Å of its periodic image, so its energy includes that contact.", "The bound molecule has a bond far longer than in the gas (Ru–C, by 99%), so it's only loosely called whole. Its binding, and the barriers that count from it, are those of a molecule that has already opened or partly come apart."]}}, "SiOCH": {"cell": "1.45 nm², 109 atoms before the gas, 1×1 k-points and 540 eV", "whole_molecule": {"held_by": "1 hydrogen bond between its N and the face's H", "shortest_distances_Å": {"its N to the face's H": 1.65}, "bader_charge_of_the_bound_molecule_e": 0.07, "binding_energy_eV": {"r²SCAN+rVV10": -1.06, "rev-vdW-DF2": -1.01, "optB88-vdW": -1.28, "HSE06-D3(BJ)": -1.19, "ωB97M-V": -1.08, "spread": "0.27 eV (25%)"}, "vibrations": "calculated", "desorption": {"log10_prefactor_per_second_at_250_C": 18.4, "log10_rate_constant_per_second": {"r²SCAN+rVV10": [7.0, 9.2, 10.6], "rev-vdW-DF2": [7.5, 9.6, 11.0], "optB88-vdW": [4.3, 7.0, 8.9], "HSE06-D3(BJ)": [5.3, 7.8, 9.5], "ωB97M-V": [6.7, 8.9, 10.4], "spread": [3.2, 2.6, 2.1]}}}, "fastest_reaction_by_r²SCAN+rVV10_at_250_C": {"equation": "O–H* + Ru(EtCp)(NC₄H₄) → O–Ru(EtCp)* + pyrrole", "doubts": ["Some of these results are doubtful; see the notes after them."], "sort": "exchange of its NC₄H₄ with the face's O–H", "lengths_at_its_top_Å": {"O–H, parting": 1.63, "H–N, forming": 1.06, "Ru–O, forming": 2.59}, "reaction_energy_with_the_by_product_in_the_gas_eV": {"r²SCAN+rVV10": 1.07, "rev-vdW-DF2": 0.98, "optB88-vdW": 0.75, "HSE06-D3(BJ)": 1.01, "ωB97M-V": 1.13, "spread": "0.38 eV (36%)"}, "the_same_with_the_product_settled_to_a_lower_form_which_the_rates_do_not_use_eV": {"r²SCAN+rVV10": 0.97, "rev-vdW-DF2": 0.88, "optB88-vdW": 0.6, "HSE06-D3(BJ)": 0.91, "ωB97M-V": 1.03, "spread": "0.43 eV (44%)"}, "desorption_barrier_of_the_by_product_eV": {"r²SCAN+rVV10": 1.31, "rev-vdW-DF2": 1.18, "optB88-vdW": 1.32, "HSE06-D3(BJ)": 1.19, "ωB97M-V": 1.22, "spread": "0.14 eV (11%)"}, "vibrations": "calculated", "log10_prefactor_per_second_at_250_C": 12.3, "notes_on_the_results": {"doubts": ["Its rate has the by-product leave before the product takes its settled form. If the two go together, the reaction may last more readily than its rate says, by up to 1.0 decades in r²SCAN+rVV10 at 250 °C."]}}, "other_reactions": [{"equation": "O–H* + Ru(EtCp)(NC₄H₄) → O–Ru(NC₄H₄)* + EtCpH", "r²SCAN+rVV10": {"reaction_energy_with_the_by_product_in_the_gas_eV": 2.3}, "notes_on_the_results": {"doubts": ["A path with a saddle 0.12 eV lower was passed over, for its poorer product or its other stages."]}}]}}, "inhibitor_on_the_clean_surfaces": {"Ru(0001)": {"cell": "1.01 nm², 64 atoms before the gas, 3×3 k-points and 510 eV", "whole_molecule": {"held_by": "1 bond between its N and the face's Ru", "shortest_distances_Å": {"its N to the face's Ru": 2.35}, "its_most_stretched_bond": "Si–N, by 5%", "bader_charge_of_the_bound_molecule_e": 0.03, "binding_energy_eV": {"r²SCAN+rVV10": -1.45, "rev-vdW-DF2": -1.1, "optB88-vdW": -1.15, "spread": "0.35 eV (24%)"}, "vibrations": "calculated", "desorption": {"log10_prefactor_per_second_at_250_C": 18.7, "log10_rate_constant_per_second": {"r²SCAN+rVV10": [1.7, 5.0, 7.2], "rev-vdW-DF2": [5.9, 8.4, 10.0], "optB88-vdW": [5.3, 7.9, 9.6], "spread": [4.2, 3.4, 2.8]}}}, "fastest_reaction_by_r²SCAN+rVV10_at_250_C": {"equation": "SiMe₃(NMe₂) → C₅H₁₄NSi* + H*, by C–H scission", "doubts": ["Some of these results are doubtful; see the notes after them."], "sort": "scission of one of its C–H bonds", "lengths_at_its_top_Å": {"C–H, parting": 1.45}, "bader_charge_of_the_gas's_atoms_at_its_end_e": -0.6, "reaction_energy_eV": {"r²SCAN+rVV10": -2.25, "rev-vdW-DF2": -1.81, "optB88-vdW": -1.68, "spread": "0.57 eV (25%)"}, "vibrations": "calculated", "log10_prefactor_per_second_at_250_C": 12.0, "notes_on_the_results": {"doubts": ["Its reaction energy is that of a lower form of the product, to which no way was calculated."]}}, "other_reactions": [{"equation": "SiMe₃(NMe₂) → SiMe₃* + NMe₂*", "doubts": ["Some of these results are doubtful; see the notes after them."], "r²SCAN+rVV10": {"reaction_energy_eV": -2.14}, "notes_on_the_results": {"doubts": ["No path was found.", "On its path the molecule comes near its periodic image, so the values include that contact.", "Its reaction energy is that of a lower form of the product, to which no way was calculated."]}}]}, "SiOCH": {"cell": "1.45 nm², 109 atoms before the gas, 1×1 k-points and 540 eV", "whole_molecule": {"held_by": "1 hydrogen bond between its N and the face's H", "shortest_distances_Å": {"its N to the face's H": 1.68}, "bader_charge_of_the_bound_molecule_e": 0.08, "binding_energy_eV": {"r²SCAN+rVV10": -0.84, "rev-vdW-DF2": -0.79, "optB88-vdW": -0.98, "HSE06-D3(BJ)": -0.88, "ωB97M-V": -0.82, "spread": "0.19 eV (23%)"}, "vibrations": "calculated", "desorption": {"log10_prefactor_per_second_at_250_C": 18.2, "log10_rate_constant_per_second": {"r²SCAN+rVV10": [9.3, 11.0, 12.2], "rev-vdW-DF2": [9.9, 11.5, 12.6], "optB88-vdW": [7.6, 9.7, 11.0], "HSE06-D3(BJ)": [8.8, 10.6, 11.8], "ωB97M-V": [9.5, 11.2, 12.3], "spread": [2.3, 1.8, 1.6]}}}, "fastest_reaction_by_r²SCAN+rVV10_at_250_C": {"equation": "O–H* + SiMe₃(NMe₂) → O–SiMe₃* + HNMe₂", "sort": "exchange of its NMe₂ with the face's O–H", "lengths_at_its_top_Å": {"O–H, parting": 1.65, "H–N, forming": 1.05, "Si–O, forming": 2.31}, "reaction_energy_with_the_by_product_in_the_gas_eV": {"r²SCAN+rVV10": -1.0, "rev-vdW-DF2": -0.93, "optB88-vdW": -1.06, "HSE06-D3(BJ)": -1.07, "ωB97M-V": -1.02, "spread": "0.14 eV (14%)"}, "desorption_barrier_of_the_by_product_eV": {"r²SCAN+rVV10": 0.41, "rev-vdW-DF2": 0.4, "optB88-vdW": 0.57, "HSE06-D3(BJ)": 0.46, "ωB97M-V": 0.45, "spread": "0.17 eV (41%)"}, "vibrations": "calculated", "log10_prefactor_per_second_at_250_C": 11.9}}}, "inhibitor_layers": {"Ru(0001)": {"form": "a layer of SiC₅H₁₄N from SiMe₃(NMe₂), held by C–Ru and N–Ru bonds (SiMe₃(NMe₂) → SiC₅H₁₄N* + ½ H₂)", "molecules_in_the_cell": 3, "molecules_per_nm2": 1.9, "height_Å": 5.4, "bonds_to_the_face": {"C–Ru": {"for_each_molecule": 3.0, "mean_Å": 2.33}, "N–Ru": {"for_each_molecule": 1.0, "mean_Å": 2.34}}, "share_of_the_face_hidden_from_above": 0.8, "widest_opening_from_above_Å": 1.8, "widest_opening_with_one_missing_Å": 7.6, "energy_of_adding_the_first_eV": {"r²SCAN+rVV10": -1.65, "rev-vdW-DF2": -1.35, "optB88-vdW": -1.29, "spread": "0.36 eV (22%)"}, "loss_by_heat": {"equation": "C₅H₁₄NSi* → CH₂* + C₄H₁₂NSi*", "doubts": ["Only the scission of one of each molecule's Si–C bonds was searched. Its other bonds may part far sooner.", "Some of these results are doubtful; see the notes after them."], "reaction_energy_eV": {"r²SCAN+rVV10": -0.73, "rev-vdW-DF2": -0.68, "optB88-vdW": -0.59, "spread": "0.14 eV (19%)"}, "vibrations": "calculated and estimated", "log10_rate_of_crossing_its_top_per_molecule_per_second": {"r²SCAN+rVV10": [10.1, 10.6, 11.0], "rev-vdW-DF2": [10.3, 10.8, 11.1], "optB88-vdW": [9.4, 10.1, 10.5], "spread": [0.9, 0.7, 0.6]}, "notes_on_the_results": {"doubts": ["By r²SCAN+rVV10 at 250 °C its product mostly falls back, so its rate of crossing is an upper limit on its decomposing by this path.", "Another proposed path, which might be lower, came to nothing in DFT.", "In C₅H₁₄NSi* → CH₂* + C₄H₁₂NSi* nothing was followed to the gas. Its products were reached by no joined path, and may still lie far above their lowest places. So the molecule may decompose nearly as fast as it crosses that top.", "Its reaction energy is that of a lower form of the product, to which no way was calculated."]}}, "loss_by_H₂": {"equation": "C₅H₁₄NSi* + H₂ → SiMe₃(NMe₂) + H*", "doubts": ["Some of these results are doubtful; see the notes after them."], "reaction_energy_with_the_by_product_in_the_gas_eV": {"r²SCAN+rVV10": 0.61, "rev-vdW-DF2": 0.45, "optB88-vdW": 0.54, "spread": "0.16 eV (26%)"}, "vibrations": "calculated", "log10_rate_per_molecule_per_second": {"r²SCAN+rVV10": [-1.6, 2.5, 4.5], "rev-vdW-DF2": [1.6, 3.6, 3.9], "optB88-vdW": [2.0, 3.4, 3.5], "spread": [3.6, 1.1, 1.0]}, "notes_on_the_results": {"doubts": ["This is of H₂'s binding. The face has rearranged under the bound molecule, in that 2 of its Ru–C and 1 of its Ru–H bonds parted. The binding includes that, and no barrier to it was searched for.", "This is of H₂'s binding. The bound molecule has a bond far longer than in the gas (H–H, by 31%), so it's only loosely called whole.", "The layer is crowded, in that its weakest molecule gains 0.4 eV less than a lone one in r²SCAN+rVV10. Any one molecule's loss can relieve that, so a fast loss may only thin the layer."]}}}, "SiOCH": {"form": "a layer of SiC₃H₉ from SiMe₃(NMe₂), held by Si–O bonds, in place of some of the face's H (SiMe₃(NMe₂) + H* → SiC₃H₉* + C₂H₇N)", "doubts": ["Some of these results are doubtful; see the notes after them."], "molecules_in_the_cell": 1, "molecules_per_nm2": 0.7, "height_Å": 3.1, "bonds_to_the_face": {"Si–O": {"for_each_molecule": 1.0, "mean_Å": 1.65}}, "share_of_the_face_hidden_from_above": 0.2, "widest_opening_from_above_Å": 10.4, "face's_protons_left_in_the_cell": {"O–H": 1}, "energy_of_adding_the_first_eV": {"r²SCAN+rVV10": -1.0, "rev-vdW-DF2": -0.94, "optB88-vdW": -1.09, "HSE06-D3(BJ)": -1.1, "ωB97M-V": -1.03, "spread": "0.16 eV (16%)"}, "loss_by_H₂": {"equation": "C₃H₉Si* + H₂ → C₃H₁₀Si + H*", "reaction_energy_with_the_by_product_in_the_gas_eV": {"r²SCAN+rVV10": 1.37, "rev-vdW-DF2": 1.31, "optB88-vdW": 1.5, "HSE06-D3(BJ)": 1.38, "ωB97M-V": 1.38, "spread": "0.19 eV (14%)"}, "vibrations": "calculated", "log10_rate_per_molecule_per_second": {"r²SCAN+rVV10": [-27.3, -21.4, -17.4], "rev-vdW-DF2": [-26.5, -20.7, -16.8], "optB88-vdW": [-27.1, -21.2, -17.2], "HSE06-D3(BJ)": [-27.5, -21.5, -17.5], "ωB97M-V": [-28.8, -22.6, -18.4], "spread": [2.3, 1.9, 1.6]}}, "notes_on_the_results": {"doubts": ["The layer that we call full hides 20% of the face, not counting the face's own groups, and has an opening 10.4 Å wide. One more molecule can be added, and only our criterion on its energy stops the layer there."]}}}, "precursor_on_a_full_layer": {"Ru(0001)": {"note": "These take the layer as given, though r²SCAN+rVV10 doesn't show it to stay at 150 or 250 or 350 °C.", "cell": "1.57 nm², with 163 atoms in the slab and its layer, 2×2 k-points and a cutoff of 510 eV", "whole_molecule": {"held_by": "no bond or hydrogen bond, going by distances", "shortest_distances_Å": {"its Ru to an inhibitor's H": 3.02}, "height_of_its_Ru_above_the_undisturbed_layer's_highest_heavy_atom_Å": 1.7, "bader_charge_of_the_bound_molecule_e": 0.0, "binding_energy_eV": {"r²SCAN+rVV10": -0.72, "rev-vdW-DF2": -0.59, "optB88-vdW": -0.83, "spread": "0.24 eV (33%)"}, "vibrations": "estimated", "desorption": {"log10_prefactor_per_second_at_250_C": 18.0, "log10_rate_constant_per_second": {"r²SCAN+rVV10": [10.7, 12.1, 13.0], "rev-vdW-DF2": [12.2, "at once", "at once"], "optB88-vdW": [9.4, 11.0, 12.1], "spread": [2.8, null, null]}}}}, "SiOCH": {"cell": "1.45 nm², with 121 atoms in the slab and its layer, 1×1 k-points and a cutoff of 540 eV", "not_searched": ["The clean face's reaction O–H* + Ru(EtCp)(NC₄H₄) → O–Ru(NC₄H₄)* + EtCpH wasn't searched here."], "whole_molecule": {"held_by": "no bond or hydrogen bond, going by distances", "shortest_distances_Å": {"its N to the face's Si": 3.08}, "height_of_its_Ru_above_the_undisturbed_layer's_highest_heavy_atom_Å": 0.1, "bader_charge_of_the_bound_molecule_e": 0.01, "binding_energy_eV": {"r²SCAN+rVV10": -0.68, "rev-vdW-DF2": -0.61, "optB88-vdW": -0.92, "HSE06-D3(BJ)": -0.75, "ωB97M-V": -0.78, "spread": "0.31 eV (46%)"}, "vibrations": "estimated", "desorption": {"log10_prefactor_per_second_at_250_C": 18.0, "log10_rate_constant_per_second": {"r²SCAN+rVV10": [11.2, 12.5, "at once"], "rev-vdW-DF2": [12.0, "at once", "at once"], "optB88-vdW": [8.4, 10.2, 11.5], "HSE06-D3(BJ)": [10.3, 11.8, 12.8], "ωB97M-V": [10.0, 11.5, 12.5], "spread": [3.6, null, null]}}}}}, "precursor_on_a_layer_with_one_molecule_missing": {"Ru(0001)": {"note": "These take the layer as given, though r²SCAN+rVV10 doesn't show it to stay at 150 or 250 or 350 °C.", "cell": "1.57 nm², with 142 atoms in the slab and its layer, 2×2 k-points and a cutoff of 510 eV", "not_searched": ["No further reaction was searched, since in the learned potential the precursor reacts freely with the face itself."], "whole_molecule": {"held_by": "bonding of its Ru to the face's Ru and bonding of its N to the face's Ru", "shortest_distances_Å": {"its N to the face's Ru": 2.1, "its Ru to the face's Ru": 2.63}, "height_of_its_Ru_above_the_undisturbed_layer's_highest_heavy_atom_Å": -2.4, "bader_charge_of_the_bound_molecule_e": -0.35, "binding_energy_eV": {"r²SCAN+rVV10": -2.25, "rev-vdW-DF2": -2.0, "optB88-vdW": -2.24, "spread": "0.25 eV (11%)"}, "vibrations": "estimated", "desorption": {"log10_prefactor_per_second_at_250_C": 18.0, "log10_rate_constant_per_second": {"r²SCAN+rVV10": [-8.1, -3.1, 0.3], "rev-vdW-DF2": [-5.1, -0.6, 2.3], "optB88-vdW": [-7.9, -2.9, 0.4], "spread": [3.0, 2.5, 2.0]}}}}, "SiOCH": "The cell holds one molecule, so this is the clean surface."}, "comparison": {"about": "These are calculated steps on ideal slabs, and no forecast of whether or where a film grows, even where the methods agree. A rule that we built on such steps called 22 of 50 published cases of selective deposition rightly (44%), where always saying “no selectivity” gets 25. What follows comes from the same states as the rates above. The precursor's uptake is how often an empty site gains it for at least a second. Where the bound molecule stays that long, every collision is assumed to count, less any that a calculated saddle before that state turns back. Otherwise it's the collisions times the chance of its likeliest reaction that leaves its central atom there. It has a range where a product can fall back or carry that atom off, or where the whole molecule, if it ignored its neighbours, would fill most sites but leaves within a second, as the further step that uses that state up takes a second or no time. Where r²SCAN+rVV10 has a by-product leave within that second, its calculated exit is the further step, and gives no range. By our own criterion the inhibitor stays where a lone molecule takes the layer's form within 100 s at 100 Pa, and then can't return to the gas within a second. A form that loses an H to a metal, or an acidic one to a bare metallic nitride's N or a metal's adsorbed O (whose hop to the metal is assumed), stays instead unless it's over 0.2 eV uphill in free energy, with that H adsorbed or gone as H₂ at 0.1 Pa, and always where we lack the H's energy. The layer is then taken to be complete, unless heat removes one of its molecules, or takes one over the top of a scission on a metal (other than a β hydrogen's), within a second, which may only thin it, and the precursor then has no rate. Nor has it where a form that wouldn't last crosses such a top, or loses one of two fragments other than H, sooner than it returns to the gas. Otherwise, where no form stays the surface is taken to be clean, though a few molecules may still break there, and where only another form does, whose layer wasn't calculated, the precursor has no rate. A layer is full by our own cut-off on what a further molecule gains, and a missing molecule's site is as it was before the inhibitor came. Further bonds, cross-links and reactions of a molecule's leftover ligands are left out, and only a few sorts of loss were searched. A form that has given off a by-product is assumed not to return, though on a hydroxylated oxide it might, by taking a neighbouring OH's proton.", "the_inhibitor's_fate": {"Ru(0001)": {"note": "These leave out a possible way of decomposing, which wasn't searched.", "r²SCAN+rVV10": ["thins or decomposes", "thins or decomposes", "thins or decomposes"], "rev-vdW-DF2": ["thins or decomposes", "thins or decomposes", "thins or decomposes"], "optB88-vdW": ["thins or decomposes", "thins or decomposes", "thins or decomposes"]}, "SiOCH": {"note": "These leave out its decomposition, which has no calculated rate.", "r²SCAN+rVV10": ["stays", "stays", "stays"], "rev-vdW-DF2": ["stays", "stays", "stays"], "optB88-vdW": ["stays", "stays", "stays"], "HSE06-D3(BJ)": ["stays", "stays", "stays"], "ωB97M-V": ["stays", "stays", "stays"]}}, "log10_of_the_precursor's_uptake_on_Ru(0001)_over_that_on_SiOCH": {"without the inhibitor": {"r²SCAN+rVV10": [13.9, 11.4, 9.7], "rev-vdW-DF2": [12.8, 10.5, 9.0], "optB88-vdW": [10.0, 8.2, 7.0], "spread": [3.9, 3.2, 2.7]}}, "at_250_C": {"the inhibitor": "By r²SCAN+rVV10, on Ru(0001) the inhibitor thins or decomposes, and on SiOCH it stays. On Ru(0001) heat breaks up a better-held molecule of the layer in very roughly 10^-11 s (C₅H₁₄NSi* → CH₂* + C₄H₁₂NSi*, -0.7 eV), though its fragments may rejoin. What that leaves can differ from the calculated gap. On Ru(0001) H₂ removes a better-held molecule of the layer in about 10^-3 s (C₅H₁₄NSi* + H₂ → SiMe₃(NMe₂) + H*, +0.6 eV), which may only thin it, as it's crowded. What that leaves can differ from the calculated gap. On SiOCH one more molecule would still lower the free energy, by about 0.4 eV, so a real layer may be denser, and may block better. On SiOCH the layer that we call full hides only 20% of the face, not counting any groups of the face's own. On SiOCH no rate is given for the layer's loss by heat.", "without the inhibitor": "By r²SCAN+rVV10, on Ru(0001) the precursor binds by 4.4 eV and stays, and is assumed to be taken up at every collision, which is an upper limit, as any barrier on its way in is left out. On Ru(0001) its bound state already has a bond far longer than in the gas, and so is partly reacted. On SiOCH the precursor is taken up by reacting (O–H* + Ru(EtCp)(NC₄H₄) → O–Ru(EtCp)* + pyrrole), at about 10^-7 s⁻¹. On SiOCH that reaction may have an easier way than the one that is given, so the rate may be too low. Its calculated uptake is at least tenfold faster on Ru(0001) by all 3 methods."}}, "run_times": {"about": "Measured hours of all the calculations that this pair draws on, most of which other records share. A card is a GPU.", "programs": ["dft", "dft", "PET-MAD-S 1.6.0", "dft-python", "simple-dftd3 1.7"], "r²SCAN+rVV10": {"core_hours": 2061.36}, "rev-vdW-DF2": {"core_hours": 188.62}, "optB88-vdW": {"core_hours": 213.24}, "HSE06-D3(BJ)": {"core_hours": 36.39, "card_hours": 0.08}, "ωB97M-V": {"core_hours": 142.4, "card_hours": 0.17}, "searches, and other runs": {"core_hours": 736.89, "card_hours": 0.24}}}